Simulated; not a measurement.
{"formula": "YNi2Al3", "space_group": "P6/mmm", "property": "Raman spectrum", "method": {"name": "harmonic modes at Γ, from force constants by perturbation theory in r²SCAN", "program": "The DFT code, with our own scripts for the modes and their symmetries", "known_error": "In our tests on 8 metals, half of 23 measured Raman lines were met within 2.1%, but three were 13 to 15% off."}, "notes": ["The lines' areas aren't calculated.", "The k-points can move a metal's low modes far: in our tests a denser mesh raised one by half in one metal, and made a large imaginary one real in another."], "caution": "Some of these results are doubtful; see the notes after them.", "structure": {"cell": {"a": 8.975, "c": 4.047}, "sites": [["Y", "1a", 0, 0, 0], ["Y", "2d", "1/3", "2/3", 0.5], ["Ni", "6l", 0.1809, 0.3618, 0], ["Al", "3f", 0.5, 0, 0], ["Al", "6k", 0.2971, 0, 0.5]], "relaxed_in": "r²SCAN", "starting_structure": "a calculated one from the Materials Project"}, "values": {"lines_allowed_by_symmetry": 9, "strongest_line_cm-1": null, "strongest_line_percent_of_area": null, "strongest_line_efficiency_1e-9_per_cm_per_sr": null, "total_efficiency_1e-9_per_cm_per_sr": null, "lines": [{"frequency_cm-1": 127, "symmetry": "E2g", "kinetic_energy_and_motion": "Y 65%, Ni 18%, Al 17%"}, {"frequency_cm-1": 141, "symmetry": "E1g", "kinetic_energy_and_motion": "Ni 83%, Al 17%"}, {"frequency_cm-1": 160, "symmetry": "E2g", "kinetic_energy_and_motion": "Ni 81%, Y 19%"}, {"frequency_cm-1": 171, "symmetry": "A1g", "kinetic_energy_and_motion": "Ni 99%"}, {"frequency_cm-1": 203, "symmetry": "E2g", "kinetic_energy_and_motion": "Ni 87%"}, {"frequency_cm-1": 235, "symmetry": "E2g", "kinetic_energy_and_motion": "Al 77%"}, {"frequency_cm-1": 265, "symmetry": "A1g", "kinetic_energy_and_motion": "Al 99%"}, {"frequency_cm-1": 343, "symmetry": "E1g", "kinetic_energy_and_motion": "Al 83%, Ni 17%"}, {"frequency_cm-1": 362, "symmetry": "E2g", "kinetic_energy_and_motion": "Al 98%"}], "optical_modes_by_where_symmetry_allows_them": {"Raman": "2A1g + 2E1g + 5E2g", "infrared": "4A2u + 7E1u", "neither Raman nor infrared": "2A2g + 2B1g + 3B1u + B2g + 3B2u + 3E2u"}}, "ground_state": {"method": "r²SCAN", "program": "dft", "energy_above_hull_meV_per_atom": 0, "magnetic_order": "none"}, "notes_on_the_results": {"notes": ["In r²SCAN the crystal has no gap, so any laser would be in resonance.", "A separate calculation of its harmonic spectrum, by frozen waves, found no imaginary mode at its own wavevectors."]}, "run_times": {"this_property": ["r²SCAN DFPT Γ-point phonons with their ground state (18 atoms, 432 k-points): 47 min on 16 vCPUs (AMD EPYC)."]}}